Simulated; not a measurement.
{"formula": "GaN", "space_group": "P6_3mc", "property": "the elastic constants, and the bulk, shear and Young's moduli", "method": {"name": "small strains, starting from the crystal as relaxed in vdW-DF2", "program": "VASP 6.6.1", "run_in": "vdW-DF2", "as_run": ["VASP strained the relaxed crystal, in vdW-DF2."], "in_general": "The cell is strained slightly along each independent direction, its atoms are relaxed, and the elastic constants are read from the stresses, in the ground state's own method and magnetic order. The moduli are Hill's means for a dense polycrystal at 0 K. They say how a perfect crystal gives at first, and nothing of when it yields or breaks. Our DFT code, VASP or ABINIT gives the forces and stresses, and our own scripts fit the constants to them. Outside our DFT code they also relax the atoms, and they correct VASP's stress for its cutoff."}, "notes": ["VASP strained the relaxed crystal, in vdW-DF2."], "values": {"bulk_modulus_in_GPa": 145, "shear_modulus_in_GPa": 100, "Young's_modulus_in_GPa": 243}, "structure": {"cell": {"a": 3.279, "c": 5.359}, "sites": [["Ga", "2b", "1/3", "2/3", 0], ["N", "2b", "1/3", "2/3", 0.376]], "relaxed_in": "vdW-DF2", "starting_structure": "a calculated one from the Materials Project"}, "notes_on_the_results": {"notes": ["Elastic constants in GPa (atoms relaxed under strains of about 1%, x along a and y in the plane of a and b): C₁₁ = 291, C₁₂ = 87.4, C₁₃ = 55.9, C₃₃ = 321, C₄₄ = 84.8.", "A polycrystal, by Hill's mean: bulk modulus 145 GPa, shear modulus 99.8 GPa, Young's modulus 243 GPa, Poisson's ratio 0.22."]}, "run_times": {"this_calculation": ["The learned potential PET-OMat, finite-difference Hessian to precondition DFT's relaxation, 4 runs (4 atoms): 7 to 8 s each on 4 vCPUs (AMD EPYC), summing to 31 s.", "VASP, vdW-DF2 relaxation in a fixed cell for the elastic constants, 4 runs (4 atoms, 486 k-points, 3 steps): 36 s to 2.1 min each on 16 vCPUs, summing to 5.6 min.", "Together these used 92 vCPU-minutes."]}}